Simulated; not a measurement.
{"formula": "V4AuGa", "space_group": "Cmmm", "property": "Bader charges", "method": {"name": "r²SCAN, with Bader's analysis of the density", "program": "our DFT code", "known_error": "In our tests on over 100 crystals, our DFT code's and VASP's mean charges of an element differed by 0.01 e in the median, and by about 0.3 e at most, in perchlorates, where our DFT code's match a calculation with all the electrons."}, "notes": ["Sites are numbered by element in the order of the structure's list, and are given only where an element's atoms differ by 0.05 e or more.", "A Bader charge is not an oxidation state: in a salt it's usually smaller, and in an alloy it also counts how the atoms share the space.", "Our own script averages the atoms' charges, and gives any maximum of the density on a bond between two like atoms of a non-metal or metalloid to those atoms.", "Electrons between the atoms, as in an electride, count as an atom's unless the density has a maximum there.", "The values leave out spin–orbit coupling.", "The remaining notes are on the crystal's structure and ground state.", "r²SCAN can give a metal moments that are too large, or that the real one lacks, and can choose the wrong order."], "caution": "The crystal's structure or ground state is in some doubt; see the notes after the results.", "values": {"mean_charges_e": {"V": 0.53, "Au": -1.53, "Ga": -0.6}, "charges_of_unlike_sites_e": {"V1": 0.6, "V2": 0.47}, "mean_basin_volumes_Å3": {"V": 12.2, "Au": 21.9, "Ga": 16.7}}, "structure": {"cell": {"a": 4.495, "b": 8.728, "c": 4.455}, "sites": [["V", "4i", 0, 0.3276, 0], ["V", "4j", 0, 0.181, 0.5], ["Au", "2a", 0, 0, 0], ["Ga", "2c", 0.5, 0, 0.5]], "relaxed_in": "r²SCAN", "starting_structure": "a calculated one from the Alexandria database"}, "ground_state": {"method": "r²SCAN", "program": "our DFT code", "energy_above_hull_meV_per_atom": 116, "magnetic_order": "antiferromagnetic"}, "notes_on_the_results": {"notes": ["The remaining notes are on the crystal's structure and ground state.", "In its magnetic order, a distortion strains the crystal by up to 0.2%, which is averaged out in the structure that is given."]}, "run_times": {"this_property": ["Our DFT code, r²SCAN single point with Bader charges (12 atoms, 576 k-points, spin-polarised): 48 s on 16 vCPUs (AMD EPYC)."]}}